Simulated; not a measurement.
{"formula": "Ag2MgSnS4", "space_group": "P-42m", "property": "infrared spectrum", "method": {"name": "r²SCAN, from the harmonic vibrations at Γ and the Born charges", "program": "dft", "known_error": "In our tests of r²SCAN on 200 measured infrared and Raman lines of 41 crystals, half of the frequencies were within 1.6% and nine in ten within 7%, soft ones worst, but no intensity was compared with a measurement."}, "notes": ["By symmetry, the optical modes are 2A1 + B1, seen in Raman spectra alone; 4B2 + 6E, seen in both Raman and infrared spectra; and 2A2, seen in neither.", "Only a few kinds of bond are examined in naming a mode's motion, so it may also stretch others.", "The lines are at their harmonic, transverse frequencies. Stability away from Γ wasn't calculated. Intensities are areas, averaged over directions and for a mole of the formula as it's written. A relative one has the largest as 100, and is null where symmetry forbids the line. Brackets give the direction of the field that is absorbed. Only the main shares of the kinetic energy are given.", "The values leave out spin–orbit coupling.", "The remaining notes are on the crystal's structure and ground state.", "r²SCAN puts Cu's and Ag's filled d levels too high, so such a compound's gap is typically 0.6 to 1.1 eV too narrow, and can close."], "caution": "The crystal's structure or ground state is in some doubt; see the notes after the results.", "structure": {"cell": {"a": 5.65, "c": 5.98}, "sites": [["Ag", "2e", 0.5, 0, 0], ["Mg", "1b", 0.5, 0.5, 0.5], ["Sn", "1c", 0, 0, 0.5], ["S", "4n", 0.2471, 0.2471, 0.2653]], "relaxed_in": "r²SCAN", "starting_structure": "a calculated one, made by putting other elements into a structure from the Materials Project or the Crystallography Open Database and relaxing it with the learned potential PET-OMat"}, "values": {"infrared_active_lines": 10, "strongest_line_cm-1": 328, "its_intensity_km_per_mol": 1159, "total_intensity_km_per_mol": 2118, "highest_polar_longitudinal_frequency_cm-1": 370, "lines": [{"frequency_cm-1": 30, "symmetry": "A2", "relative_intensity": null, "raman_active": false, "kinetic_energy": "Ag 86%"}, {"frequency_cm-1": 48, "symmetry": "E (⊥ c)", "relative_intensity": 0, "raman_active": true, "kinetic_energy": "Ag 56%, Sn 31%"}, {"frequency_cm-1": 50, "symmetry": "E (⊥ c)", "relative_intensity": 0, "raman_active": true, "kinetic_energy": "Ag 76%"}, {"frequency_cm-1": 95, "symmetry": "B2 (∥ c)", "relative_intensity": 0, "raman_active": true, "kinetic_energy": "Sn 48%, S 24%, Mg 19%"}, {"frequency_cm-1": 137, "symmetry": "B2 (∥ c)", "relative_intensity": 3, "raman_active": true, "kinetic_energy": "Ag 46%, S 32%, Mg 18%"}, {"frequency_cm-1": 178, "symmetry": "E (⊥ c)", "relative_intensity": 2, "raman_active": true, "kinetic_energy": "S 48%, Sn 21%, Mg 19%"}, {"frequency_cm-1": 197, "symmetry": "E (⊥ c)", "relative_intensity": 29, "raman_active": true, "kinetic_energy": "S 82%"}, {"frequency_cm-1": 239, "symmetry": "A2", "relative_intensity": null, "raman_active": false, "kinetic_energy": "S 86%"}, {"frequency_cm-1": 254, "symmetry": "B1", "relative_intensity": null, "raman_active": true, "kinetic_energy": "S 100%"}, {"frequency_cm-1": 275, "symmetry": "A1", "relative_intensity": null, "raman_active": true, "kinetic_energy": "S 100%"}, {"frequency_cm-1": 314, "symmetry": "E (⊥ c)", "relative_intensity": 0, "raman_active": true, "kinetic_energy": "S 54%, Mg 32%"}, {"frequency_cm-1": 325, "symmetry": "B2 (∥ c)", "relative_intensity": 34, "raman_active": true, "kinetic_energy": "S 76%, Sn 24%", "motion": "stretches Sn–S"}, {"frequency_cm-1": 325, "symmetry": "A1", "relative_intensity": null, "raman_active": true, "kinetic_energy": "S 100%", "motion": "stretches Sn–S"}, {"frequency_cm-1": 328, "symmetry": "E (⊥ c)", "relative_intensity": 100, "raman_active": true, "kinetic_energy": "S 64%, Mg 27%", "motion": "stretches Mg–S and Sn–S"}, {"frequency_cm-1": 343, "symmetry": "B2 (∥ c)", "relative_intensity": 14, "raman_active": true, "kinetic_energy": "Mg 57%, S 42%", "motion": "stretches Mg–S"}]}, "ground_state": {"method": "r²SCAN", "program": "dft", "energy_above_hull_meV_per_atom": 22, "magnetic_order": "none"}, "notes_on_the_results": {"notes": ["The Born charges, as means over directions and each element's atoms, are 1.07 for Ag, 1.98 for Mg, 3.12 for Sn and −1.81 for S. A line's dipole needn't follow from the mean Born charges, since their principal values run from 1.37 to 2.28 for Mg and from −2.61 to −1.30 for S.", "The remaining notes are on the crystal's structure and ground state.", "Another structure of this formula, one from Alexandria in space group I-4, lies 17 meV per atom below the crystal."]}, "run_times": {"this_property": ["r²SCAN DFPT Γ-point phonons, permittivity and Born charges with their ground state (8 atoms, 128 k-points, further k-points of its own for the field's response): 35 s on 16 vCPUs (AMD EPYC)."]}}